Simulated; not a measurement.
{"formula": "Sc6Co2Rh", "space_group": "Immm", "property": "magnetic moments under pressure", "method": {"name": "r²SCAN, from cells of slightly less and more volume with the shape and atoms relaxed, at 0 K", "program": "dft", "known_error": "In our tests of r²SCAN on three strongly magnetic metals, the net moment's fall with pressure was within 12% of the measured one in two of them, but three times too small in YFe₂, and in 29 crystals whose d ln m/d ln V was 1 or more, another meta-GGA found no magnetic order in half, and typically differed by a factor of two in the rest."}, "notes": ["The remaining notes are on the crystal's structure and ground state.", "r²SCAN puts the magnetic metals Cr, Fe and Co too low in energy beside many of their compounds, so one that has been made can seem unstable, most of all where that element is among its competing phases.", "r²SCAN can give a metal moments that are too large, or that the real one lacks, and can choose the wrong order."], "values": {"log_moment_slope_with_log_volume": 3.97, "hydrostatic_bulk_modulus_GPa": 86.5}, "structure": {"cell": {"a": 8.623, "b": 8.91, "c": 8.791}, "sites": [["Sc", "8l", 0, 0.1938, 0.1738], ["Sc", "8m", 0.308, 0, 0.2587], ["Sc", "8n", 0.3204, 0.2604, 0], ["Co", "4e", 0.1535, 0, 0], ["Co", "4i", 0, 0, 0.3803], ["Rh", "2b", 0, 0.5, 0.5], ["Rh", "2d", 0.5, 0, 0.5]], "relaxed_in": "r²SCAN", "starting_structure": "a calculated one from the Alexandria database"}, "ground_state": {"method": "r²SCAN", "program": "dft", "energy_above_hull_meV_per_atom": 41, "magnetic_order": "antiferromagnetic"}, "notes_on_the_results": {"notes": ["With 2% less and more volume (steps of 0.02 in ln V), and the shape and atoms relaxed, in the same magnetic order, the pressure changes by +1.80 and −1.66 GPa, which is a bulk modulus of 86.5 GPa. Each 1% of volume changes a by 0.32%, b by 0.34% and c by 0.34%.", "The integral of the spin density's size, which is 0.32 μB per atom, changes by −7.92% when squeezed and by +7.95% when stretched, so d ln m/d ln V is 3.97."]}, "run_times": {"this_property": ["r²SCAN relaxation in a fixed cell, 8 runs (36 atoms, 128 k-points, spin-polarised): from 1.7 min (1 step) to 7.8 min (4 steps) on 16 vCPUs (Intel Xeon), summing to 40 min."]}}